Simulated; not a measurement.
{"formula": "SrPd3Sb", "space_group": "Imma", "property": "plasma frequency and Fermi velocity", "method": {"name": "r²SCAN", "program": "The DFT code and BoltzTraP2 26.3.1", "known_error": "In our tests on 28 metals, its plasma frequencies missed the measured ones by 13% in the median and were mostly too high, most of all in the magnets Fe and FeSn, at 1.7 and 2.6 times the measured."}, "notes": ["BoltzTraP2 interpolated the bands from 1106 irreducible k-points. The sums over the Fermi surface are at 300 K, without spin–orbit coupling. The plasma frequency is Drude's, unscreened. All electrons are taken to have one mean free path λ, which isn't calculated. Correlations that make electrons heavier are left out."], "caution": "The crystal's structure or ground state is in some doubt; see the notes after the results.", "values": {"plasma_frequency_eV": 3.45, "rms_fermi_velocity_1e5_m_per_s": 5.3, "resistivity_times_mean_free_path_1e-16_ohm_m2": 23.0, "lowest_plasma_frequency_eV": 2.98, "highest_plasma_frequency_eV": 3.69, "resistivity_times_mean_free_path_along_best_axis_1e-16_ohm_m2": 19.8, "resistivity_times_mean_free_path_along_worst_axis_1e-16_ohm_m2": 29.5}, "structure": {"cell": {"a": 5.601, "b": 9.198, "c": 8.811}, "sites": [["Sr", "4e", 0, 0.25, 0.468], ["Pd", "4e", 0, 0.25, 0.8495], ["Pd", "8g", 0.25, 0.5082, 0.25], ["Sb", "4a", 0, 0, 0]], "relaxed_in": "r²SCAN", "starting_structure": "a calculated one from the Alexandria database"}, "ground_state": {"method": "r²SCAN", "program": "dft", "energy_above_hull_meV_per_atom": 54, "magnetic_order": "none"}, "notes_on_the_results": {"notes": ["The plasma frequency is 3.69 eV along b, 3.62 along a and 2.98 along c, with a root mean square of 3.45. On their own k-mesh, these sums have 0.37 states per eV and atom at the Fermi level.", "The resistivity times λ is 19.8 × 10⁻¹⁶ Ω m² along b, 21.6 along a and 29.5 along c, with a harmonic mean of 23.0.", "The remaining notes are on the crystal's structure and ground state.", "Another structure of this formula, one built by analogy with a form of SrPd₃P, in space group I4_1md, lies 51 meV per atom below the crystal."]}, "run_times": {"this_property": ["r²SCAN single point with band energies (10 atoms, 180 k-points, bands at 59 k-points): 33 s on 4 vCPUs (Intel Xeon).", "r²SCAN single point with band energies, 6 runs (10 atoms, 180 k-points): from 12 s (bands at 163 k-points) to 42 s (bands at 320 k-points) on 16 vCPUs, summing to 3.1 min.", "BoltzTraP2, band interpolation and Boltzmann transport, 4 runs (10 atoms): from 5 s (4 bands, 59 irreducible k-points) to 10 s (4 bands, 1,106 irreducible k-points) on 4 vCPUs (AMD EPYC), summing to 26 s.", "Together these used 53 vCPU-minutes."]}}